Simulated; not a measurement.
{"formula": "Y", "space_group": "P6_3/mmc", "property": "the elastic constants, and the bulk, shear and Young's moduli, in a hybrid", "method": {"name": "small strains in a hybrid, starting from the crystal as relaxed in r²SCAN0", "program": "dft", "run_in": "r²SCAN0", "in_general": "The crystal is strained slightly along each independent direction, in the hybrid that relaxed it and its own magnetic order. Each cell's atoms are relaxed on a coarse k-mesh, and r²SCAN's change of stress on a fine one corrects for that, except in a magnetic or correlated insulator, or where a strain nearly closes r²SCAN's gap. The moduli are Hill's means at 0 K. The DFT code relaxes the crystal and each strained cell's atoms, and gives the stresses. Our own scripts combine them and fit the constants."}, "caution": "Some of these results are doubtful; see the notes after them.", "structure": {"cell": {"a": 3.645, "c": 5.918}, "sites": [["Y", "2c", "1/3", "2/3", 0.25]], "relaxed_in": "r²SCAN0", "starting_structure": "a measured one from the Crystallography Open Database"}, "values": {"bulk_modulus_in_GPa": 45, "shear_modulus_in_GPa": 35, "Young's_modulus_in_GPa": 83}, "notes_on_the_results": {"notes": ["The DFT code strained the relaxed crystal in r²SCAN0. Its largest moment is 0.41 μB. Its stresses are corrected for a coarse k-mesh by runs of r²SCAN. r²SCAN has next to no gap there, so that correction is rough. With unscreened exchange a metal's shear constants may be further off. HSE06 is poor for d metals. In a magnetic alloy or element, r²SCAN0 has several states of the d orbitals, and one of lower symmetry may lie below this one. In our tests in HSE06 one did in four of eight such metals, by 0.04 to 0.21 eV per atom.", "Elastic constants in GPa (atoms relaxed under strains of about 2%, x along a and y in the plane of a and b, averaged over magnetic domains): C₁₁ = 97.1, C₁₂ = 32.6, C₁₃ = 10.6, C₃₃ = 105, C₄₄ = 31.0.", "A polycrystal, by Hill's mean: bulk modulus 45.1 GPa, shear modulus 34.7 GPa, Young's modulus 82.8 GPa, Poisson's ratio 0.19.", "With 432 k-points on the coarse mesh in place of 225, the bulk and shear moduli are 45.0 and 34.2 GPa, and single strains' stiffnesses move by up to 3%.", "Held at the hybrid's lattice and not its own, and with its atoms relaxed, r²SCAN gives a bulk modulus of 39.7 GPa and a shear modulus of 27.2 GPa."], "on_the_method": {"caveats": ["The DFT code strained the relaxed crystal in r²SCAN0. Its largest moment is 0.41 μB. Its stresses are corrected for a coarse k-mesh by runs of r²SCAN.", "With 432 k-points on the coarse mesh in place of 225, the bulk and shear moduli are 45.0 and 34.2 GPa, and single strains' stiffnesses move by up to 3%.", "r²SCAN has next to no gap there, so that correction is rough. With unscreened exchange a metal's shear constants may be further off. HSE06 is poor for d metals. In a magnetic alloy or element, r²SCAN0 has several states of the d orbitals, and one of lower symmetry may lie below this one. In our tests in HSE06 one did in four of eight such metals, by 0.04 to 0.21 eV per atom."]}}, "run_times": {"this_calculation": ["r²SCAN relaxation in a fixed cell for the elastic constants, 6 runs (4 atoms, 2,800 k-points, spin-polarised): from 44 s (3 steps) to 4.0 min (5 steps) on 16 vCPUs (Intel Xeon), summing to 13 min.", "r²SCAN0 relaxation in a fixed cell for the elastic constants, 5 runs (4 atoms, 225 k-points, spin-polarised): from 8.2 min to 19 min (both of those: 3 steps) on 16 vCPUs, summing to 70 min.", "r²SCAN single point for the elastic constants, 18 runs (4 atoms, spin-polarised): from 14 s (225 k-points) to 72 s (432 k-points) on 4 vCPUs (Intel Xeon), summing to 12 min.", "r²SCAN single point for the elastic constants, 5 runs (4 atoms, 2,800 k-points, spin-polarised): 19 to 90 s each on 16 vCPUs, summing to 3.9 min.", "r²SCAN0 single point for the elastic constants, 4 runs (4 atoms, 432 k-points, spin-polarised): 4.3 to 19 min each on 16 vCPUs, summing to 55 min.", "Together these used 39 vCPU-hours."]}}